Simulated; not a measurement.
{"formula": "CaHfIrO6", "space_group": "P-31c", "property": "electronic permittivity and Born charges", "method": {"name": "HSE06 perturbation theory, with the ions held, on the structure from r²SCAN, in its magnetic order and averaged over that order's domains", "program": "dft", "known_error": "In our tests of HSE06 on 15 magnetic insulators, beside four in which it gave no value or didn't finish, the electronic permittivity was typically 6% from the measured one, and no crystal's mean error was much over 10%, except in two compounds of Eu, whose values were 20 and 51% too high, but no tested crystal had a moment on a 4d or 5d metal."}, "notes": ["The indices and the reflectance, at normal incidence, hold well below the gap and above the vibrations, and the polarisability is by Clausius and Mossotti's relation. A single permittivity is a mean over directions, and the single index and the reflectance follow from the mean electronic permittivity. The principal indices are listed lowest first, and the birefringence is their spread.", "Tensors have x along a and y in the plane of a and b, and a Born tensor is that of the atom at its site's listed position, with a row for each direction of the field.", "The structure's stability wasn't tested in HSE06.", "The values leave out spin–orbit coupling.", "The remaining notes are on the crystal's structure and ground state.", "With spin–orbit coupling a gap in r²SCAN is usually too narrow, so it needn't be nearer the real one than the gap without.", "The magnetic orders were compared without spin–orbit coupling, which is strong on Ir, and can change which is lowest.", "r²SCAN can choose the wrong magnetic order, or give one to a crystal that really has none."], "caution": "Some of these results are doubtful; see the notes after them.", "structure": {"cell": {"a": 5.295, "c": 9.89}, "sites": [["Ca", "2b", 0, 0, 0], ["Hf", "2c", "1/3", "2/3", 0.25], ["Ir", "2d", "2/3", "1/3", 0.25], ["O", "12i", 0.0209, 0.3739, 0.6412]], "relaxed_in": "r²SCAN", "starting_structure": "a calculated one from the Alexandria database"}, "values": {"electronic_permittivity": 5.13, "refractive_index": 2.27, "principal_refractive_indices": [1.947, 2.409, 2.409], "birefringence": 0.462, "reflectance_below_the_gap": 0.15, "electronic_polarisability_Å3_per_formula_unit": 16.6, "electronic_permittivity_tensor": [[5.8, 0, 0], [0, 5.8, 0], [0, 0, 3.79]], "born_charges_e": [{"site": "Ca", "mean": 2.93, "tensor": [[2.66, -0.63, 0], [0.63, 2.66, 0], [0, 0, 3.48]]}, {"site": "Hf", "mean": 5.28, "tensor": [[7.21, 0, 0], [0, 7.21, 0], [0, 0, 1.41]]}, {"site": "Ir", "mean": 6.5, "tensor": [[7.52, 0, 0], [0, 7.52, 0], [0, 0, 4.45]]}, {"site": "O", "mean": -2.45, "tensor": [[-3.36, -1.38, -0.15], [-1.02, -2.44, -0.72], [-0.24, -0.85, -1.56]]}]}, "ground_state": {"method": "r²SCAN", "program": "dft", "energy_above_hull_meV_per_atom": 69, "magnetic_order": "antiferromagnetic", "kind_of_order_is_decided_in_this_method": false}, "notes_on_the_results": {"notes": ["Where the gap without exact exchange is narrow or closed, as it is here, HSE06's electronic permittivity can be far off.", "The remaining notes are on the crystal's structure and ground state.", "The magnetic order is undecided, since the states that were compared may fill their orbitals differently.", "The ground state's band edges weren't searched for again with spin–orbit coupling, so its gap with that may be too wide.", "Without a U, the gap in r²SCAN of a compound with moments on an open d shell can be several times too narrow."]}, "run_times": {"this_property": ["HSE06 single point (36 atoms, 16 k-points, spin-polarised): 2.6 min on 16 vCPUs (Intel Xeon).", "HSE06 DFPT permittivity and Born charges with their ground state (36 atoms, 16 k-points, further k-points of its own for the field's response, spin-polarised): 39 min on 32 vCPUs (Intel Xeon).", "Together these used 21 vCPU-hours."]}}